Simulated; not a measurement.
{"formula": "Ag2CdSiSe3S", "space_group": "Cm", "property": "point defect", "of": {"defect": "Cd vacancy"}, "method": {"name": "r²SCAN+rVV10 supercell at one k-point, searched from several starting structures in PBEsol, corrected for its size, and set against HSE06's band edges", "program": "VASP 6.6.1, with our DFT code for the band edges and the permittivity, and pydefect 0.10.1 for the correction", "known_error": "This sort of defect wasn't checked systematically, but donors' levels deeper than 0.1 eV were 0.4 eV from measured ones on average, and anion vacancies' 0.6 eV; formation energies were 0.5 eV off for Schottky and Frenkel pairs, nearly all in halides, and a like calculation of neutral oxygen vacancies was 0.8 eV off."}, "notes": ["Charges from +2 to −2 were calculated, in a supercell of 48 atoms whose images lie 10.8 Å apart. There, at one mean-value k-point, away from Γ, VASP relaxed 30 defect structures with PBEsol, and then, with r²SCAN+rVV10, the best at each charge that the defect held. A relaxation stops, often at its first step in the second functional, once it is predicted to gain under 4 meV more in the first or 8 meV in the second, and that gain is counted. One that runs out of steps may have up to 50 meV left. The size correction (after Kumagai and Oba) uses a static permittivity of 8.9 to 10.6 by axis.", "Only the nearest neighbours are listed, so longer bonds may be left out.", "The remaining notes are on the crystal's structure and ground state.", "r²SCAN+rVV10 puts Cu's and Ag's filled d levels too high, so such a compound's gap is typically 0.6 to 1.1 eV too narrow, and can close."], "caution": "Some of these results are doubtful; see the notes after them.", "values": {"host_band_gap_eV": 1.52, "stable_charges": [0, -2], "further_charges_may_be_stable": true, "transition_levels": [{"charges": "0/-2", "above_valence_band_eV": 0.31, "below_conduction_band_eV": 1.21}], "formation_energy_with_fermi_level_at_valence_band_top_eV": {"0": 1.46, "-2": 2.08}, "formation_energy_with_fermi_level_in_mid_gap_eV": 0.56, "growth_for_these_energies": {"favours_the_defect": "most", "chemical_potentials_from_elements_at_0_K_eV": {"Cd": -1.49}, "in_equilibrium_with": ["the phases into which the crystal would decompose, in its place", "solid Ag₈SiSe₆ from Alexandria", "solid Cd₄SiSe₆ from the Materials Project", "solid AgSe₂ (structure by analogy)", "solid SiSe₂ (structure by analogy)"]}, "opposite_growth": {"chemical_potentials_from_elements_at_0_K_eV": {"Cd": -1.01}, "in_equilibrium_with": ["the phases into which the crystal would decompose, in its place", "elemental Ag", "solid Ag₈SiSe₆ from Alexandria", "solid Cd₄SiSe₆ from the Materials Project"], "adds_to_formation_energy_eV": 0.47}}, "structure": {"cell": {"a": 8.05, "b": 8.149, "c": 7.134, "beta": 123.69}, "sites": [["Ag", "4b", 0, 0.2303, 0], ["Cd", "2a", 0.5122, 0, 0.4839], ["Si", "2a", 1.0114, 0, 0.4836], ["Se", "2a", 0.6703, 0, 0.2408], ["Se", "4b", 0.1157, 0.2221, 0.7178], ["S", "2a", 0.1257, 0, 0.2758]], "relaxed_in": "r²SCAN+rVV10", "starting_structure": "a calculated one from the Open Quantum Materials Database"}, "ground_state": {"method": "r²SCAN+rVV10", "program": "our DFT code", "energy_above_hull_meV_per_atom": 43, "magnetic_order": "none"}, "notes_on_the_results": {"notes": ["Aligned by the mean electrostatic potential, HSE06's valence-band top lies 0.39 eV below r²SCAN+rVV10's, and its conduction-band bottom 0.25 eV above r²SCAN+rVV10's, whose gap is 0.88 eV with the supercell's settings. Unless it is said below, a deep level stays put while those edges move, so its depth changes by that edge's shift.", "The level (0/−2) is where those two charges cross, but the charge −1 may be stable between them, since no state was found that holds its hole, but with a calculated band mass of 0.76 free-electron masses that would be bound too tightly for a hydrogen-like model. The charge of 0 may not be stable at all, since the state at a charge of −1 may lie lower.", "At a charge of −2, its nearest S (at first 2.60 Å away) moves about 0.1 Å inwards, and its 3 nearest Se (at first 2.66 Å away) move about 0.3 Å inwards. At a charge of 0, one Se atom nearby moves 1.0 Å towards the site, and then has 1 Se at 2.40 Å, 1 Si at 2.41 Å and 1 Ag at 2.67 Å, while one other Se atom moves 0.9 Å towards the site.", "These energies put the crystal 43 meV per atom above its competing phases of other formulas, so it is taken as level with them, which narrows the chemical potentials' range or fixes them.", "At a charge of +2 at least one starting structure didn't settle, or rearranged the whole cell, and is left out. At a charge of 0 or above, the vacancy's holes can bond the anions around it in many ways. So further starting structures brought those anions together, or moved one towards the empty site. The most promising new structures, if any, were also relaxed in r²SCAN+rVV10, and count where it finds them clearly lower. A still lower one isn't ruled out.", "These further numbers aren't settled. With a calculated band mass of 0.76 free-electron masses, a hydrogen-like model would bind the hole at a charge of −1 by roughly 0.43 eV, though it doesn't hold for so tight an orbit.", "With the Fermi level less than 0.48 eV below the conduction-band bottom its energy is below zero, so it would form until it had pushed the Fermi level back."]}, "run_times": {"this_property": ["Our DFT code, r²SCAN single point, 2 runs (8 atoms): 14 s (60 k-points) and 16 s (200 k-points) on 4 vCPUs.", "Our DFT code, r²SCAN single point with band energies, 3 runs (8 atoms): from 15 s (128 k-points, bands at 10 k-points) to 46 s (128 k-points, bands at 173 k-points) on 4 vCPUs, summing to 81 s.", "Our DFT code, HSE06 single point with band energies (8 atoms, 75 k-points, bands at 2 k-points): 1.7 min on 16 vCPUs (AMD EPYC).", "Our DFT code, r²SCAN DFPT Γ-point phonons, permittivity and Born charges with their ground state (8 atoms, 128 k-points, 432-point k-mesh for the density and further k-points of its own for the field's response): 2.0 min on 16 vCPUs (AMD EPYC).", "pydefect, finite-size charge corrections, 22 runs: 2 to 4 s each on 4 vCPUs (AMD EPYC), summing to 59 s.", "Its runs, timed or not, include those on the perfect crystal, and any on an element, but not those behind its hull of competing phases."]}}